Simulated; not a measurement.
{"formula": "Ca3Ir4Ge4", "space_group": "I-43m", "property": "surface energy and work function", "of": {"face": "(2 1 1)", "terminations": ["Ge, with 2 Ge at 0.38 Å beneath it as cut", "CaIrGe, with 2 Ir at 0.83 Å beneath it as cut"]}, "method": {"name": "r²SCAN on a slab", "program": "dft", "known_error": "In our r²SCAN tests, work functions were 0.2 eV too low on average and up to 0.7 (37 faces of 16 crystals), and five elements' mean surface energies within 21% of measurement; compounds' are untested."}, "notes": ["The surface stress is rough: in our test on one face of a metal, it went from 0.8 to 1.9 N/m with the mesh and the thickness.", "The slab's two sides differ, so its energy and stress are their means, and any pair of numbers is in the order of the terminations.", "The slab is bare and stoichiometric. A learned potential (PET-OMat) chose its cut and starting positions, from which r²SCAN relaxed it, with its middle held. A reconstruction may have been missed, and no other thickness was tried.", "The values leave out spin–orbit coupling."], "structure": {"cell": {"a": 7.582}, "sites": [["Ca", "6b", 0, 0.5, 0.5], ["Ir", "8c", 0.1345, 0.1345, 0.1345], ["Ge", "8c", 0.3131, 0.3131, 0.3131]], "relaxed_in": "r²SCAN", "starting_structure": "a calculated one from the Materials Project", "slab": {"atoms": 44, "thickness_A": 12.4, "surface_cell": {"a": 6.57, "b": 10.72, "gamma": 90.0}}}, "values": {"mean_surface_energy_J_per_m2": 1.34, "work_function_eV": [3.88, 3.76], "mean_tensile_surface_stress_averaged_over_directions_N_per_m": 1.0, "outer_atoms_move_out_from_slab_middle_A": [{"Ge": -0.05}, {"Ge": -0.07, "Ca": -0.3, "Ir": -0.21}]}, "ground_state": {"method": "r²SCAN", "program": "dft", "energy_above_hull_meV_per_atom": 0, "magnetic_order": "none"}, "notes_on_the_results": {"notes": ["The cut breaks 8.5 Ca–Ge (3.11 Å), 8.5 Ir–Ge (2.35 to 2.50 Å), 7.1 Ca–Ir (3.12 Å), 5.7 Ca–Ca (3.79 Å) and 4.3 Ir–Ir (2.88 Å) bonds per nm², besides 11.4 Ca–Ge (3.64 Å) contacts, for the two new faces together.", "Another cut of this face gives 1.36 J/m², as the mean of its two sides."]}, "run_times": {"this_property": ["The learned potential PET-OMat, first guess at the structure, which DFT may not use (11 atoms): 10 s on 4 vCPUs (AMD EPYC).", "The learned potential PET-OMat, screening and relaxations of candidate slabs, 4 runs (at most 112 atoms): from 79 s (1 face) to 4.6 min (7 faces) on 16 vCPUs, summing to 11 min.", "r²SCAN relaxation in a fixed cell (22 atoms, 36 k-points, cell with vacuum, 5 steps): 2.3 min on 4 vCPUs (Intel Xeon Platinum 8488C).", "r²SCAN relaxation in a fixed cell (33 atoms, 25 k-points, cell with vacuum, 5 steps): 5 s on one H100 GPU.", "r²SCAN relaxation in a fixed cell (66 atoms, 15 k-points, cell with vacuum, 6 steps): 2.3 min on 16 vCPUs (AMD EPYC 9R45).", "r²SCAN single point, 3 runs: from 2.2 min (11 atoms, 1,152 k-points) to 3.8 min (22 atoms, 81 k-points, cell with vacuum) on 4 vCPUs (Intel Xeon), summing to 8.4 min.", "r²SCAN single point, 3 runs: from 45 s (33 atoms, 64 k-points, cell with vacuum) to 3.4 min (66 atoms, 32 k-points, cell with vacuum) on 16 vCPUs (AMD EPYC), summing to 5.9 min.", "r²SCAN single point (11 atoms, 1,134 k-points): 5 s on one H100 GPU.", "r²SCAN relaxation in a fixed cell, 3 runs (44 atoms, cell with vacuum, 6 steps): from 2.5 min (20 k-points) to 2.9 min (24 k-points) on 16 vCPUs (Intel Xeon), summing to 8.2 min.", "r²SCAN single point, 4 runs: from 83 s (44 atoms, 48 k-points, cell with vacuum) to 3.1 min (44 atoms, 54 k-points, cell with vacuum) on 16 vCPUs, summing to 9.2 min.", "Together these used 10 vCPU-hours and 10 s of an H100.", "These runs were for 6 cuts of its faces together."]}}